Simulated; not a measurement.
{"material": "amorphous Zr₀.₆Nd₀.₄O₁.₈ on GaN", "family": "amorphous insulators on GaN and silicon carbide", "design": {"channel": "GaN", "host": "Zr", "guest": "Nd", "share": 0.4, "nitrogen": 0}, "what": "one periodic stack of amorphous Zr₀.₆Nd₀.₄O₁.₈ and GaN(0001), with two interfaces", "formula": "Ga120Nd14Zr21H18N120O72", "method": "Quenched from the melt with the learned potential PET-MAD, and partly relaxed in r²SCAN (our DFT code) with the channel's inner planes held. The barriers use this stack's line-up, HSE06 edges for the channel, and dielectric-dependent PBE0 edges for the vibrating glass. The channel is two mirrored halves, whose backs are capped with hydrogen and face each other across a gap.", "check_against_measurements": {"summary": "Barriers for holes were compared with 18 photoemission values from three groups, mostly of simple oxides on GaN. A change of insulator within one group's values was 0.63 eV off, against 1.03 eV for predicting no change, but among the metal oxides alone it was hardly better than predicting no change. Barriers for electrons failed the same check (1.6 eV off, no better than no change), and oxynitrides, the interface's own dipole and the other properties are unchecked.", "properties": {"barrier for holes": {"bar": "missed, with an error in a change of 0.63 eV, where 0.5 was allowed and predicting no change gives 1.03", "least_change_taken_as_resolved": "0.65 eV"}}, "failed": {"barrier for electrons": "an error in a change of 1.63 eV, against a bar of 0.50 and 1.60 for predicting no change"}}, "known_limit": "Against 12 measured cases on GaN and SiC, ten of this method's conduction edges were within about 0.8 eV, as often high as low. MgO's was about 3 eV too low, and that of an oxide of Al and Ti 1.5 eV too high. So a change in the barrier for electrons between insulators was no better than predicting none. Where our DFT code holds a lanthanide's 4f shell in the core, it uses pslibrary's PAW files with an added f projector. That projector was set by agreement with VASP, so a repeat in VASP isn't wholly independent.", "caveats": ["The learned potential treated Nd as La. DFT has Nd with its 4f shell in the core, so the edges leave out any 4f levels.", "By our own rule, a cell is partly crystallised if its cations' strongest Bragg peak is over half a perfect crystal's. Glassy ones have 0.15 to 0.4 of it, and some lie between.", "The hybrid's gaps of these glasses can miss those of real films by about 2 eV either way. Silica's is 9.9 eV against a measured 8.9 (Afanas'ev and Stesmans, 2000), and MgO's barriers on GaN are 2.3 eV for holes and 0.1 for electrons, against a measured 1.2 and 2.8 (Supardan and colleagues, 2019)."], "against_photoemission": "This very pair wasn't compared. In the check's ZrO₂ on GaN, the insulator's conduction edge over the channel's valence edge is 0.32 eV below one group's measured value, and the barrier for holes is 0.75 eV above one group's measured value. This design may miss by another amount.", "quench_ps": 13.8, "partly_crystallised": false, "strongest_bragg_peak_of_the_cations": 0.315, "barriers_ev": {"electrons": 2.025, "holes": 0.395}, "r2scan_gap_at_one_k_point_ev": 2.062, "largest_force_left_ev_angstrom": 0.048, "structure_from_learned_potential": {"lattice_angstrom": [[9.567, 5.524, 0.0], [-9.567, 5.524, 0.0], [0.0, 0.0, 45.559]], "sites_fractional": [["Ga", 0.9985, 0.4967, 0.615], ["Ga", 0.1605, 0.8243, 0.6163], ["Ga", 0.9994, 0.9973, 0.6164], ["Ga", 0.1676, 0.3315, 0.615], ["Ga", 0.3325, 0.6695, 0.614], ["Ga", 0.3315, 0.1619, 0.6157], ["Ga", 0.5007, 0.5009, 0.6055], ["Ga", 0.6665, 0.8356, 0.616], ["Ga", 0.502, 0.0003, 0.6186], ["Ga", 0.6654, 0.337, 0.618], ["Ga", 0.8329, 0.6663, 0.6167], ["Ga", 0.8393, 0.1659, 0.6164], ["N", 0.1637, 0.6629, 0.6006], ["N", 0.3318, 0.9943, 0.6031], ["N", 0.1659, 0.1643, 0.6018], ["N", 0.3325, 0.5001, 0.6008], ["N", 0.5012, 0.8352, 0.6018], ["N", 0.4982, 0.3312, 0.6011], ["N", 0.6684, 0.6687, 0.6014], ["N", 0.8338, 0.9981, 0.6016], ["N", 0.6696, 0.1697, 0.6038], ["N", 0.8318, 0.5, 0.6023], ["N", 0.9977, 0.8314, 0.6018], ["N", 0.0027, 0.3328, 0.6013], ["Ga", 0.1656, 0.6665, 0.5583], ["Ga", 0.3333, 0.9983, 0.5596], ["Ga", 0.1662, 0.1658, 0.5589], ["Ga", 0.3307, 0.4999, 0.5573], ["Ga", 0.5007, 0.8347, 0.559], ["Ga", 0.5001, 0.3302, 0.5577], ["Ga", 0.6701, 0.67, 0.5577], ["Ga", 0.834, 0.0004, 0.5589], ["Ga", 0.6671, 0.1667, 0.5601], ["Ga", 0.833, 0.4999, 0.5593], ["Ga", 0.0002, 0.8335, 0.559], ["Ga", 0.9997, 0.3331, 0.5586], ["N", 0.0, 0.5, 0.5448], ["N", 0.1667, 0.8333, 0.5448], ["N", 0.0, 0.0, 0.5448], ["N", 0.1667, 0.3333, 0.5448], ["N", 0.3333, 0.6667, 0.5448], ["N", 0.3333, 0.1667, 0.5448], ["N", 0.5, 0.5, 0.5448], ["N", 0.6667, 0.8333, 0.5448], ["N", 0.5, 0.0, 0.5448], ["N", 0.6667, 0.3333, 0.5448], ["N", 0.8333, 0.6667, 0.5448], ["N", 0.8333, 0.1667, 0.5448], ["Ga", 0.0, 0.5, 0.5018], ["Ga", 0.1667, 0.8333, 0.5018], ["Ga", 0.0, 0.0, 0.5018], ["Ga", 0.1667, 0.3333, 0.5018], ["Ga", 0.3333, 0.6667, 0.5018], ["Ga", 0.3333, 0.1667, 0.5018], ["Ga", 0.5, 0.5, 0.5018], ["Ga", 0.6667, 0.8333, 0.5018], ["Ga", 0.5, 0.0, 0.5018], ["Ga", 0.6667, 0.3333, 0.5018], ["Ga", 0.8333, 0.6667, 0.5018], ["Ga", 0.8333, 0.1667, 0.5018], ["N", 0.1667, 0.6667, 0.4878], ["N", 0.3333, 1.0, 0.4878], ["N", 0.1667, 0.1667, 0.4878], ["N", 0.3333, 0.5, 0.4878], ["N", 0.5, 0.8333, 0.4878], ["N", 0.5, 0.3333, 0.4878], ["N", 0.6667, 0.6667, 0.4878], ["N", 0.8333, 1.0, 0.4878], ["N", 0.6667, 0.1667, 0.4878], ["N", 0.8333, 0.5, 0.4878], ["N", 0.0, 0.8333, 0.4878], ["N", 1.0, 0.3333, 0.4878], ["Ga", 0.1667, 0.6667, 0.4448], ["Ga", 0.3333, 1.0, 0.4448], ["Ga", 0.1667, 0.1667, 0.4448], ["Ga", 0.3333, 0.5, 0.4448], ["Ga", 0.5, 0.8333, 0.4448], ["Ga", 0.5, 0.3333, 0.4448], ["Ga", 0.6667, 0.6667, 0.4448], ["Ga", 0.8333, 1.0, 0.4448], ["Ga", 0.6667, 0.1667, 0.4448], ["Ga", 0.8333, 0.5, 0.4448], ["Ga", 0.0, 0.8333, 0.4448], ["Ga", 1.0, 0.3333, 0.4448], ["N", 0.0, 0.5, 0.4308], ["N", 0.1667, 0.8333, 0.4308], ["N", 0.0, 0.0, 0.4308], ["N", 0.1667, 0.3333, 0.4308], ["N", 0.3333, 0.6667, 0.4308], ["N", 0.3333, 0.1667, 0.4308], ["N", 0.5, 0.5, 0.4308], ["N", 0.6667, 0.8333, 0.4308], ["N", 0.5, 0.0, 0.4308], ["N", 0.6667, 0.3333, 0.4308], ["N", 0.8333, 0.6667, 0.4308], ["N", 0.8333, 0.1667, 0.4308], ["Ga", 0.0, 0.5, 0.3878], ["Ga", 0.1667, 0.8333, 0.3878], ["Ga", 0.0, 0.0, 0.3878], ["Ga", 0.1667, 0.3333, 0.3878], ["Ga", 0.3333, 0.6667, 0.3878], ["Ga", 0.3333, 0.1667, 0.3878], ["Ga", 0.5, 0.5, 0.3878], ["Ga", 0.6667, 0.8333, 0.3878], ["Ga", 0.5, 0.0, 0.3878], ["Ga", 0.6667, 0.3333, 0.3878], ["Ga", 0.8333, 0.6667, 0.3878], ["Ga", 0.8333, 0.1667, 0.3878], ["N", 0.1667, 0.6667, 0.3738], ["N", 0.3333, 1.0, 0.3738], ["N", 0.1667, 0.1667, 0.3738], ["N", 0.3333, 0.5, 0.3738], ["N", 0.5, 0.8333, 0.3738], ["N", 0.5, 0.3333, 0.3738], ["N", 0.6667, 0.6667, 0.3738], ["N", 0.8333, 1.0, 0.3738], ["N", 0.6667, 0.1667, 0.3738], ["N", 0.8333, 0.5, 0.3738], ["N", 0.0, 0.8333, 0.3738], ["N", 1.0, 0.3333, 0.3738], ["H", 0.3333, 1.0, 0.3514], ["H", 0.1667, 0.1667, 0.3514], ["H", 0.3333, 0.5, 0.3514], ["H", 0.5, 0.8333, 0.3514], ["H", 0.6667, 0.6667, 0.3514], ["H", 0.6667, 0.1667, 0.3514], ["H", 0.8333, 0.5, 0.3514], ["H", 0.0, 0.8333, 0.3514], ["H", 1.0, 0.3333, 0.3514], ["Ga", 0.0018, 0.4967, 0.0011], ["Ga", 0.1673, 0.8359, 0.9999], ["Ga", 0.9945, 0.9952, 0.9991], ["Ga", 0.1688, 0.3328, 0.0098], ["Ga", 0.3317, 0.6653, 0.9981], ["Ga", 0.3394, 0.1714, 0.9997], ["Ga", 0.503, 0.5004, 0.9999], ["Ga", 0.6628, 0.8313, 0.999], ["Ga", 0.4981, 0.9994, 0.9985], ["Ga", 0.667, 0.3348, 0.9996], ["Ga", 0.8365, 0.6636, 0.0004], ["Ga", 0.8264, 0.16, 0.0007], ["N", 0.167, 0.6672, 0.0131], ["N", 0.3348, 0.0022, 0.0138], ["N", 0.1663, 0.1627, 0.0132], ["N", 0.3357, 0.5012, 0.0148], ["N", 0.4962, 0.8323, 0.0135], ["N", 0.5023, 0.336, 0.0147], ["N", 0.6697, 0.6678, 0.0133], ["N", 0.83, 0.9959, 0.0142], ["N", 0.6635, 0.1663, 0.0136], ["N", 0.8352, 0.4971, 0.0148], ["N", 0.0002, 0.8334, 0.0144], ["N", 0.9973, 0.3261, 0.0151], ["Ga", 0.1674, 0.6674, 0.0565], ["Ga", 0.3341, 0.0001, 0.0567], ["Ga", 0.1666, 0.1632, 0.0577], ["Ga", 0.3366, 0.5032, 0.0581], ["Ga", 0.4998, 0.8338, 0.0564], ["Ga", 0.5008, 0.3339, 0.0571], ["Ga", 0.6678, 0.6676, 0.0565], ["Ga", 0.8327, 0.9988, 0.0569], ["Ga", 0.6654, 0.1665, 0.0567], ["Ga", 0.833, 0.4996, 0.0572], ["Ga", 0.0001, 0.833, 0.0569], ["Ga", 0.9973, 0.3323, 0.0584], ["N", 0.0, 0.5, 0.0711], ["N", 0.1667, 0.8333, 0.0711], ["N", 0.0, 0.0, 0.0711], ["N", 0.1667, 0.3333, 0.0711], ["N", 0.3333, 0.6667, 0.0711], ["N", 0.3333, 0.1667, 0.0711], ["N", 0.5, 0.5, 0.0711], ["N", 0.6667, 0.8333, 0.0711], ["N", 0.5, 0.0, 0.0711], ["N", 0.6667, 0.3333, 0.0711], ["N", 0.8333, 0.6667, 0.0711], ["N", 0.8333, 0.1667, 0.0711], ["Ga", 0.0, 0.5, 0.114], ["Ga", 0.1667, 0.8333, 0.114], ["Ga", 0.0, 0.0, 0.114], ["Ga", 0.1667, 0.3333, 0.114], ["Ga", 0.3333, 0.6667, 0.114], ["Ga", 0.3333, 0.1667, 0.114], ["Ga", 0.5, 0.5, 0.114], ["Ga", 0.6667, 0.8333, 0.114], ["Ga", 0.5, 0.0, 0.114], ["Ga", 0.6667, 0.3333, 0.114], ["Ga", 0.8333, 0.6667, 0.114], ["Ga", 0.8333, 0.1667, 0.114], ["N", 0.1667, 0.6667, 0.1281], ["N", 0.3333, 1.0, 0.1281], ["N", 0.1667, 0.1667, 0.1281], ["N", 0.3333, 0.5, 0.1281], ["N", 0.5, 0.8333, 0.1281], ["N", 0.5, 0.3333, 0.1281], ["N", 0.6667, 0.6667, 0.1281], ["N", 0.8333, 1.0, 0.1281], ["N", 0.6667, 0.1667, 0.1281], ["N", 0.8333, 0.5, 0.1281], ["N", 0.0, 0.8333, 0.1281], ["N", 1.0, 0.3333, 0.1281], ["Ga", 0.1667, 0.6667, 0.171], ["Ga", 0.3333, 1.0, 0.171], ["Ga", 0.1667, 0.1667, 0.171], ["Ga", 0.3333, 0.5, 0.171], ["Ga", 0.5, 0.8333, 0.171], ["Ga", 0.5, 0.3333, 0.171], ["Ga", 0.6667, 0.6667, 0.171], ["Ga", 0.8333, 1.0, 0.171], ["Ga", 0.6667, 0.1667, 0.171], ["Ga", 0.8333, 0.5, 0.171], ["Ga", 0.0, 0.8333, 0.171], ["Ga", 1.0, 0.3333, 0.171], ["N", 0.0, 0.5, 0.1851], ["N", 0.1667, 0.8333, 0.1851], ["N", 0.0, 0.0, 0.1851], ["N", 0.1667, 0.3333, 0.1851], ["N", 0.3333, 0.6667, 0.1851], ["N", 0.3333, 0.1667, 0.1851], ["N", 0.5, 0.5, 0.1851], ["N", 0.6667, 0.8333, 0.1851], ["N", 0.5, 0.0, 0.1851], ["N", 0.6667, 0.3333, 0.1851], ["N", 0.8333, 0.6667, 0.1851], ["N", 0.8333, 0.1667, 0.1851], ["Ga", 0.0, 0.5, 0.228], ["Ga", 0.1667, 0.8333, 0.228], ["Ga", 0.0, 0.0, 0.228], ["Ga", 0.1667, 0.3333, 0.228], ["Ga", 0.3333, 0.6667, 0.228], ["Ga", 0.3333, 0.1667, 0.228], ["Ga", 0.5, 0.5, 0.228], ["Ga", 0.6667, 0.8333, 0.228], ["Ga", 0.5, 0.0, 0.228], ["Ga", 0.6667, 0.3333, 0.228], ["Ga", 0.8333, 0.6667, 0.228], ["Ga", 0.8333, 0.1667, 0.228], ["N", 0.1667, 0.6667, 0.2421], ["N", 0.3333, 1.0, 0.2421], ["N", 0.1667, 0.1667, 0.2421], ["N", 0.3333, 0.5, 0.2421], ["N", 0.5, 0.8333, 0.2421], ["N", 0.5, 0.3333, 0.2421], ["N", 0.6667, 0.6667, 0.2421], ["N", 0.8333, 1.0, 0.2421], ["N", 0.6667, 0.1667, 0.2421], ["N", 0.8333, 0.5, 0.2421], ["N", 0.0, 0.8333, 0.2421], ["N", 1.0, 0.3333, 0.2421], ["H", 0.3333, 1.0, 0.2645], ["H", 0.1667, 0.1667, 0.2645], ["H", 0.3333, 0.5, 0.2645], ["H", 0.5, 0.8333, 0.2645], ["H", 0.6667, 0.6667, 0.2645], ["H", 0.6667, 0.1667, 0.2645], ["H", 0.8333, 0.5, 0.2645], ["H", 0.0, 0.8333, 0.2645], ["H", 1.0, 0.3333, 0.2645], ["O", 0.3253, 0.6121, 0.8993], ["O", 0.8873, 0.0162, 0.709], ["O", 0.6514, 0.0891, 0.8376], ["O", 0.9876, 0.7554, 0.8223], ["O", 0.4864, 0.3826, 0.7246], ["O", 0.8464, 0.7755, 0.9016], ["O", 0.6778, 0.3637, 0.9593], ["Zr", 0.2062, 0.6948, 0.8955], ["Nd", 0.4673, 0.5992, 0.8567], ["O", 0.8716, 0.1697, 0.6562], ["Zr", 0.1343, 0.3273, 0.8103], ["Zr", 0.5028, 0.0295, 0.7514], ["Zr", 0.6348, 0.3785, 0.7505], ["O", 0.984, 0.9879, 0.9588], ["O", 0.1274, 0.7908, 0.656], ["O", 0.8496, 0.0871, 0.9032], ["O", 0.6379, 0.9778, 0.7262], ["O", 0.6483, 0.3493, 0.6577], ["O", 0.0325, 0.331, 0.7059], ["O", 0.8252, 0.6685, 0.6577], ["O", 0.3274, 0.6348, 0.9588], ["Nd", 0.2127, 0.1593, 0.8717], ["O", 0.4028, 0.8721, 0.7824], ["Zr", 0.7998, 0.003, 0.7516], ["O", 0.3692, 0.1975, 0.9597], ["O", 0.1551, 0.9805, 0.9103], ["O", 0.2296, 0.4049, 0.7705], ["Zr", 0.8223, 0.2397, 0.8742], ["Zr", 0.1828, 0.5074, 0.6813], ["O", 0.6023, 0.8305, 0.9045], ["Nd", 0.4916, 0.8082, 0.6908], ["O", 0.0213, 0.6649, 0.9138], ["O", 0.3811, 0.9429, 0.7161], ["O", 0.9978, 0.4532, 0.9621], ["O", 0.3916, 0.1172, 0.8455], ["O", 0.124, 0.6202, 0.7059], ["O", 0.6316, 0.8281, 0.9589], ["Zr", 0.659, 0.0031, 0.9331], ["Zr", 0.5584, 0.8816, 0.8104], ["Nd", 0.267, 0.2196, 0.7576], ["Nd", 0.0385, 0.2698, 0.936], ["O", 0.9999, 0.9955, 0.6574], ["O", 0.188, 0.3426, 0.656], ["O", 0.7263, 0.594, 0.762], ["O", 0.3406, 0.1699, 0.6556], ["O", 0.7195, 0.4523, 0.9058], ["O", 0.4866, 0.4022, 0.7822], ["O", 0.9399, 0.2267, 0.8391], ["Zr", 0.9611, 0.62, 0.6826], ["O", 0.5185, 0.0007, 0.6587], ["O", 0.6627, 0.2308, 0.7301], ["Nd", 0.8643, 0.6015, 0.8643], ["O", 0.5029, 0.5146, 0.9044], ["O", 0.9944, 0.4886, 0.6558], ["O", 0.9817, 0.991, 0.86], ["Zr", 0.4757, 0.022, 0.8658], ["O", 0.4072, 0.8391, 0.8447], ["Nd", 0.5105, 0.6038, 0.7624], ["Zr", 0.5341, 0.3772, 0.928], ["O", 0.8462, 0.5178, 0.7197], ["O", 0.3538, 0.5487, 0.7043], ["O", 0.1313, 0.1465, 0.8026], ["O", 0.2042, 0.181, 0.7051], ["Zr", 0.8109, 0.2419, 0.8062], ["O", 0.8746, 0.658, 0.9607], ["O", 0.1824, 0.2809, 0.9053], ["Zr", 0.3326, 0.0314, 0.9337], ["O", 0.4963, 0.0058, 0.9567], ["O", 0.9246, 0.1964, 0.7729], ["O", 0.6422, 0.5401, 0.8456], ["O", 0.7332, 0.3533, 0.7873], ["O", 0.6912, 0.8457, 0.7802], ["Zr", 0.9939, 0.8397, 0.9346], ["O", 0.1119, 0.6382, 0.8585], ["O", 0.4279, 0.1967, 0.9044], ["O", 0.3231, 0.6592, 0.6537], ["Nd", 0.4261, 0.3826, 0.6798], ["O", 0.4496, 0.1689, 0.7647], ["Zr", 0.8165, 0.8267, 0.6842], ["Nd", 0.9231, 0.9153, 0.8122], ["O", 0.4511, 0.6683, 0.8073], ["O", 0.7842, 0.3607, 0.8468], ["Nd", 0.172, 0.7164, 0.8103], ["O", 0.9316, 0.3764, 0.9055], ["Nd", 0.0222, 0.4534, 0.749], ["Zr", 0.0323, 0.1692, 0.6836], ["O", 0.5071, 0.5083, 0.9596], ["O", 0.6965, 0.8477, 0.8428], ["Nd", 0.5558, 0.3346, 0.823], ["O", 0.349, 0.8995, 0.9009], ["O", 0.9443, 0.9121, 0.7596], ["O", 0.8082, 0.1372, 0.9604], ["O", 0.6344, 0.1159, 0.8973], ["Nd", 0.2318, 0.9784, 0.687], ["Zr", 0.916, 0.7213, 0.7476], ["Zr", 0.8681, 0.4874, 0.9365], ["O", 0.1768, 0.8716, 0.9598], ["Nd", 0.7051, 0.2039, 0.6824], ["O", 0.0311, 0.4446, 0.8008], ["Zr", 0.7995, 0.9062, 0.8813], ["Zr", 0.4789, 0.65, 0.9325], ["O", 0.2862, 0.3821, 0.8397], ["O", 0.669, 0.064, 0.782], ["O", 0.6711, 0.7385, 0.7136], ["O", 0.6703, 0.825, 0.6563], ["O", 0.9813, 0.7993, 0.7052], ["O", 0.0544, 0.6781, 0.7644]]}, "structure_after_r2scan": {"lattice_angstrom": [[9.567, 5.524, 0.0], [-9.567, 5.524, 0.0], [0.0, 0.0, 45.559]], "sites_fractional": [["Ga", 0.9987, 0.4983, 0.6154], ["Ga", 0.1607, 0.8257, 0.6172], ["Ga", 0.9991, 0.9982, 0.6171], ["Ga", 0.1674, 0.3322, 0.6158], ["Ga", 0.3318, 0.6702, 0.6146], ["Ga", 0.3314, 0.161, 0.6171], ["Ga", 0.501, 0.501, 0.6064], ["Ga", 0.6657, 0.8357, 0.6161], ["Ga", 0.5019, 0.9991, 0.6185], ["Ga", 0.6664, 0.3366, 0.6186], ["Ga", 0.8331, 0.6672, 0.6169], ["Ga", 0.8379, 0.1668, 0.617], ["N", 0.1636, 0.6644, 0.6008], ["N", 0.332, 0.9947, 0.6032], ["N", 0.1665, 0.1652, 0.6024], ["N", 0.3326, 0.5005, 0.6013], ["N", 0.5006, 0.8342, 0.6016], ["N", 0.4979, 0.3308, 0.6018], ["N", 0.6683, 0.669, 0.6014], ["N", 0.8337, 0.9993, 0.602], ["N", 0.6692, 0.1694, 0.6035], ["N", 0.8318, 0.5008, 0.6023], ["N", 0.998, 0.8329, 0.602], ["N", 0.0026, 0.3336, 0.6017], ["Ga", 0.1656, 0.6669, 0.5587], ["Ga", 0.3332, 0.9982, 0.5601], ["Ga", 0.1663, 0.1659, 0.5595], ["Ga", 0.3307, 0.5, 0.5578], ["Ga", 0.5005, 0.8345, 0.5591], ["Ga", 0.4999, 0.33, 0.5583], ["Ga", 0.67, 0.67, 0.558], ["Ga", 0.8341, 0.0007, 0.5594], ["Ga", 0.6671, 0.1667, 0.5603], ["Ga", 0.833, 0.5, 0.5595], ["Ga", 0.0003, 0.8338, 0.5594], ["Ga", 0.9997, 0.3332, 0.5591], ["N", 0.0, 0.5, 0.5448], ["N", 0.1667, 0.8333, 0.5448], ["N", 0.0, 0.0, 0.5448], ["N", 0.1667, 0.3333, 0.5448], ["N", 0.3333, 0.6667, 0.5448], ["N", 0.3333, 0.1667, 0.5448], ["N", 0.5, 0.5, 0.5448], ["N", 0.6667, 0.8333, 0.5448], ["N", 0.5, 0.0, 0.5448], ["N", 0.6667, 0.3333, 0.5448], ["N", 0.8333, 0.6667, 0.5448], ["N", 0.8333, 0.1667, 0.5448], ["Ga", 0.0, 0.5, 0.5018], ["Ga", 0.1667, 0.8333, 0.5018], ["Ga", 0.0, 0.0, 0.5018], ["Ga", 0.1667, 0.3333, 0.5018], ["Ga", 0.3333, 0.6667, 0.5018], ["Ga", 0.3333, 0.1667, 0.5018], ["Ga", 0.5, 0.5, 0.5018], ["Ga", 0.6667, 0.8333, 0.5018], ["Ga", 0.5, 0.0, 0.5018], ["Ga", 0.6667, 0.3333, 0.5018], ["Ga", 0.8333, 0.6667, 0.5018], ["Ga", 0.8333, 0.1667, 0.5018], ["N", 0.1667, 0.6667, 0.4878], ["N", 0.3333, 1.0, 0.4878], ["N", 0.1667, 0.1667, 0.4878], ["N", 0.3333, 0.5, 0.4878], ["N", 0.5, 0.8333, 0.4878], ["N", 0.5, 0.3333, 0.4878], ["N", 0.6667, 0.6667, 0.4878], ["N", 0.8333, 1.0, 0.4878], ["N", 0.6667, 0.1667, 0.4878], ["N", 0.8333, 0.5, 0.4878], ["N", 0.0, 0.8333, 0.4878], ["N", 1.0, 0.3333, 0.4878], ["Ga", 0.1667, 0.6667, 0.4448], ["Ga", 0.3333, 1.0, 0.4448], ["Ga", 0.1667, 0.1667, 0.4448], ["Ga", 0.3333, 0.5, 0.4448], ["Ga", 0.5, 0.8333, 0.4448], ["Ga", 0.5, 0.3333, 0.4448], ["Ga", 0.6667, 0.6667, 0.4448], ["Ga", 0.8333, 1.0, 0.4448], ["Ga", 0.6667, 0.1667, 0.4448], ["Ga", 0.8333, 0.5, 0.4448], ["Ga", 0.0, 0.8333, 0.4448], ["Ga", 1.0, 0.3333, 0.4448], ["N", 0.0, 0.5, 0.4308], ["N", 0.1667, 0.8333, 0.4308], ["N", 0.0, 0.0, 0.4308], ["N", 0.1667, 0.3333, 0.4308], ["N", 0.3333, 0.6667, 0.4308], ["N", 0.3333, 0.1667, 0.4308], ["N", 0.5, 0.5, 0.4308], ["N", 0.6667, 0.8333, 0.4308], ["N", 0.5, 0.0, 0.4308], ["N", 0.6667, 0.3333, 0.4308], ["N", 0.8333, 0.6667, 0.4308], ["N", 0.8333, 0.1667, 0.4308], ["Ga", 0.0, 0.5, 0.3878], ["Ga", 0.1667, 0.8333, 0.3878], ["Ga", 0.0, 0.0, 0.3878], ["Ga", 0.1667, 0.3333, 0.3878], ["Ga", 0.3333, 0.6667, 0.3878], ["Ga", 0.3333, 0.1667, 0.3878], ["Ga", 0.5, 0.5, 0.3878], ["Ga", 0.6667, 0.8333, 0.3878], ["Ga", 0.5, 0.0, 0.3878], ["Ga", 0.6667, 0.3333, 0.3878], ["Ga", 0.8333, 0.6667, 0.3878], ["Ga", 0.8333, 0.1667, 0.3878], ["N", 0.1667, 0.6667, 0.3738], ["N", 0.3333, 1.0, 0.3738], ["N", 0.1667, 0.1667, 0.3738], ["N", 0.3333, 0.5, 0.3738], ["N", 0.5, 0.8333, 0.3738], ["N", 0.5, 0.3333, 0.3738], ["N", 0.6667, 0.6667, 0.3738], ["N", 0.8333, 1.0, 0.3738], ["N", 0.6667, 0.1667, 0.3738], ["N", 0.8333, 0.5, 0.3738], ["N", 0.0, 0.8333, 0.3738], ["N", 1.0, 0.3333, 0.3738], ["H", 0.3333, 1.0, 0.3514], ["H", 0.1667, 0.1667, 0.3514], ["H", 0.3333, 0.5, 0.3514], ["H", 0.5, 0.8333, 0.3514], ["H", 0.6667, 0.6667, 0.3514], ["H", 0.6667, 0.1667, 0.3514], ["H", 0.8333, 0.5, 0.3514], ["H", 0.0, 0.8333, 0.3514], ["H", 1.0, 0.3333, 0.3514], ["Ga", 0.0017, 0.4973, 0.0002], ["Ga", 0.1672, 0.8377, 0.9992], ["Ga", 0.9942, 0.9961, 0.9987], ["Ga", 0.1698, 0.3343, 0.009], ["Ga", 0.3323, 0.6674, 0.9977], ["Ga", 0.3405, 0.1728, 0.9995], ["Ga", 0.5032, 0.5021, 0.9995], ["Ga", 0.6631, 0.8331, 0.9983], ["Ga", 0.4986, 0.0009, 0.9979], ["Ga", 0.6673, 0.337, 0.999], ["Ga", 0.8374, 0.6656, 0.9997], ["Ga", 0.8267, 0.1611, 0.0001], ["N", 0.1667, 0.6683, 0.0128], ["N", 0.3354, 0.0033, 0.0137], ["N", 0.1668, 0.1639, 0.0131], ["N", 0.3361, 0.5029, 0.0146], ["N", 0.497, 0.8342, 0.0134], ["N", 0.5032, 0.3382, 0.0147], ["N", 0.6704, 0.6696, 0.013], ["N", 0.83, 0.9972, 0.0141], ["N", 0.664, 0.1682, 0.0133], ["N", 0.8359, 0.499, 0.0145], ["N", 0.0007, 0.8348, 0.0143], ["N", 0.998, 0.3275, 0.0147], ["Ga", 0.1672, 0.6676, 0.0561], ["Ga", 0.3342, 0.0001, 0.0563], ["Ga", 0.1666, 0.1634, 0.0573], ["Ga", 0.3365, 0.5033, 0.0577], ["Ga", 0.4998, 0.8341, 0.0561], ["Ga", 0.501, 0.3343, 0.0569], ["Ga", 0.668, 0.668, 0.0561], ["Ga", 0.8324, 0.9989, 0.0565], ["Ga", 0.6652, 0.1667, 0.0563], ["Ga", 0.8331, 0.4999, 0.0568], ["Ga", 0.0, 0.8331, 0.0566], ["Ga", 0.9974, 0.3324, 0.058], ["N", 0.0, 0.5, 0.0711], ["N", 0.1667, 0.8333, 0.0711], ["N", 0.0, 0.0, 0.0711], ["N", 0.1667, 0.3333, 0.0711], ["N", 0.3333, 0.6667, 0.0711], ["N", 0.3333, 0.1667, 0.0711], ["N", 0.5, 0.5, 0.0711], ["N", 0.6667, 0.8333, 0.0711], ["N", 0.5, 0.0, 0.0711], ["N", 0.6667, 0.3333, 0.0711], ["N", 0.8333, 0.6667, 0.0711], ["N", 0.8333, 0.1667, 0.0711], ["Ga", 0.0, 0.5, 0.114], ["Ga", 0.1667, 0.8333, 0.114], ["Ga", 0.0, 0.0, 0.114], ["Ga", 0.1667, 0.3333, 0.114], ["Ga", 0.3333, 0.6667, 0.114], ["Ga", 0.3333, 0.1667, 0.114], ["Ga", 0.5, 0.5, 0.114], ["Ga", 0.6667, 0.8333, 0.114], ["Ga", 0.5, 0.0, 0.114], ["Ga", 0.6667, 0.3333, 0.114], ["Ga", 0.8333, 0.6667, 0.114], ["Ga", 0.8333, 0.1667, 0.114], ["N", 0.1667, 0.6667, 0.1281], ["N", 0.3333, 1.0, 0.1281], ["N", 0.1667, 0.1667, 0.1281], ["N", 0.3333, 0.5, 0.1281], ["N", 0.5, 0.8333, 0.1281], ["N", 0.5, 0.3333, 0.1281], ["N", 0.6667, 0.6667, 0.1281], ["N", 0.8333, 1.0, 0.1281], ["N", 0.6667, 0.1667, 0.1281], ["N", 0.8333, 0.5, 0.1281], ["N", 0.0, 0.8333, 0.1281], ["N", 1.0, 0.3333, 0.1281], ["Ga", 0.1667, 0.6667, 0.171], ["Ga", 0.3333, 1.0, 0.171], ["Ga", 0.1667, 0.1667, 0.171], ["Ga", 0.3333, 0.5, 0.171], ["Ga", 0.5, 0.8333, 0.171], ["Ga", 0.5, 0.3333, 0.171], ["Ga", 0.6667, 0.6667, 0.171], ["Ga", 0.8333, 1.0, 0.171], ["Ga", 0.6667, 0.1667, 0.171], ["Ga", 0.8333, 0.5, 0.171], ["Ga", 0.0, 0.8333, 0.171], ["Ga", 1.0, 0.3333, 0.171], ["N", 0.0, 0.5, 0.1851], ["N", 0.1667, 0.8333, 0.1851], ["N", 0.0, 0.0, 0.1851], ["N", 0.1667, 0.3333, 0.1851], ["N", 0.3333, 0.6667, 0.1851], ["N", 0.3333, 0.1667, 0.1851], ["N", 0.5, 0.5, 0.1851], ["N", 0.6667, 0.8333, 0.1851], ["N", 0.5, 0.0, 0.1851], ["N", 0.6667, 0.3333, 0.1851], ["N", 0.8333, 0.6667, 0.1851], ["N", 0.8333, 0.1667, 0.1851], ["Ga", 0.0, 0.5, 0.228], ["Ga", 0.1667, 0.8333, 0.228], ["Ga", 0.0, 0.0, 0.228], ["Ga", 0.1667, 0.3333, 0.228], ["Ga", 0.3333, 0.6667, 0.228], ["Ga", 0.3333, 0.1667, 0.228], ["Ga", 0.5, 0.5, 0.228], ["Ga", 0.6667, 0.8333, 0.228], ["Ga", 0.5, 0.0, 0.228], ["Ga", 0.6667, 0.3333, 0.228], ["Ga", 0.8333, 0.6667, 0.228], ["Ga", 0.8333, 0.1667, 0.228], ["N", 0.1667, 0.6667, 0.2421], ["N", 0.3333, 1.0, 0.2421], ["N", 0.1667, 0.1667, 0.2421], ["N", 0.3333, 0.5, 0.2421], ["N", 0.5, 0.8333, 0.2421], ["N", 0.5, 0.3333, 0.2421], ["N", 0.6667, 0.6667, 0.2421], ["N", 0.8333, 1.0, 0.2421], ["N", 0.6667, 0.1667, 0.2421], ["N", 0.8333, 0.5, 0.2421], ["N", 0.0, 0.8333, 0.2421], ["N", 1.0, 0.3333, 0.2421], ["H", 0.3333, 1.0, 0.2645], ["H", 0.1667, 0.1667, 0.2645], ["H", 0.3333, 0.5, 0.2645], ["H", 0.5, 0.8333, 0.2645], ["H", 0.6667, 0.6667, 0.2645], ["H", 0.6667, 0.1667, 0.2645], ["H", 0.8333, 0.5, 0.2645], ["H", 0.0, 0.8333, 0.2645], ["H", 1.0, 0.3333, 0.2645], ["O", 0.3285, 0.621, 0.8978], ["O", 0.8828, 0.018, 0.7091], ["O", 0.6443, 0.1109, 0.8366], ["O", 0.9818, 0.7649, 0.822], ["O", 0.4713, 0.3912, 0.7276], ["O", 0.8503, 0.7847, 0.8997], ["O", 0.6783, 0.3689, 0.9591], ["Zr", 0.2054, 0.6998, 0.8936], ["Nd", 0.4676, 0.5998, 0.8568], ["O", 0.8672, 0.1739, 0.6569], ["Zr", 0.1377, 0.3392, 0.8104], ["Zr", 0.4895, 0.022, 0.7499], ["Zr", 0.6176, 0.3723, 0.7512], ["O", 0.9797, 0.9852, 0.9588], ["O", 0.1247, 0.7962, 0.6567], ["O", 0.8487, 0.0965, 0.9026], ["O", 0.6319, 0.9814, 0.7243], ["O", 0.6539, 0.3459, 0.6582], ["O", 0.0303, 0.3355, 0.7066], ["O", 0.8226, 0.6708, 0.6576], ["O", 0.3279, 0.6404, 0.9585], ["Nd", 0.2164, 0.1725, 0.8738], ["O", 0.3893, 0.8641, 0.7809], ["Zr", 0.7871, 0.9985, 0.7512], ["O", 0.3741, 0.1993, 0.96], ["O", 0.1561, 0.9848, 0.9096], ["O", 0.2456, 0.4138, 0.7723], ["Zr", 0.8143, 0.2485, 0.8723], ["Zr", 0.1785, 0.513, 0.6823], ["O", 0.6056, 0.8361, 0.904], ["Nd", 0.491, 0.8048, 0.6904], ["O", 0.0215, 0.6708, 0.9129], ["O", 0.3719, 0.935, 0.714], ["O", 0.9929, 0.4513, 0.9614], ["O", 0.3913, 0.1381, 0.8463], ["O", 0.1139, 0.6186, 0.707], ["O", 0.6307, 0.8311, 0.9585], ["Zr", 0.6575, 0.0056, 0.9321], ["Zr", 0.5451, 0.8774, 0.8096], ["Nd", 0.2616, 0.222, 0.7591], ["Nd", 0.0234, 0.2747, 0.9331], ["O", 0.9967, 0.999, 0.6579], ["O", 0.1856, 0.3443, 0.6569], ["O", 0.7127, 0.5891, 0.762], ["O", 0.3361, 0.162, 0.6569], ["O", 0.718, 0.4584, 0.9058], ["O", 0.4827, 0.3909, 0.7845], ["O", 0.9318, 0.2331, 0.8376], ["Zr", 0.9531, 0.6188, 0.6831], ["O", 0.5217, 0.9952, 0.6582], ["O", 0.6488, 0.2299, 0.7292], ["Nd", 0.8664, 0.6155, 0.8643], ["O", 0.5038, 0.5203, 0.9042], ["O", 0.9973, 0.4962, 0.6558], ["O", 0.9877, 0.0093, 0.8598], ["Zr", 0.4692, 0.0324, 0.8651], ["O", 0.4004, 0.8514, 0.8432], ["Nd", 0.5007, 0.5942, 0.7642], ["Zr", 0.5303, 0.3804, 0.9277], ["O", 0.8393, 0.5178, 0.7199], ["O", 0.3539, 0.5558, 0.7037], ["O", 0.1185, 0.1525, 0.8016], ["O", 0.1988, 0.1816, 0.7063], ["Zr", 0.805, 0.239, 0.8041], ["O", 0.8756, 0.6629, 0.9602], ["O", 0.1982, 0.2826, 0.9117], ["Zr", 0.3322, 0.0341, 0.9333], ["O", 0.4962, 0.0075, 0.9564], ["O", 0.9111, 0.2006, 0.7699], ["O", 0.6423, 0.5498, 0.8463], ["O", 0.7307, 0.3538, 0.7862], ["O", 0.6782, 0.8399, 0.7795], ["Zr", 0.994, 0.8441, 0.9334], ["O", 0.1063, 0.6447, 0.8572], ["O", 0.4285, 0.1993, 0.9042], ["O", 0.3197, 0.6633, 0.6541], ["Nd", 0.3992, 0.3685, 0.6829], ["O", 0.43, 0.1571, 0.7618], ["Zr", 0.8135, 0.8294, 0.6844], ["Nd", 0.9211, 0.9256, 0.8124], ["O", 0.4436, 0.6665, 0.8087], ["O", 0.7892, 0.3819, 0.847], ["Nd", 0.1583, 0.712, 0.8086], ["O", 0.9302, 0.3832, 0.904], ["Nd", 0.9929, 0.4518, 0.7476], ["Zr", 0.024, 0.1726, 0.6844], ["O", 0.5051, 0.5119, 0.9595], ["O", 0.699, 0.8645, 0.8417], ["Nd", 0.5696, 0.3439, 0.825], ["O", 0.348, 0.9038, 0.9002], ["O", 0.9341, 0.9129, 0.7602], ["O", 0.8071, 0.1369, 0.9602], ["O", 0.6313, 0.1185, 0.8961], ["Nd", 0.2183, 0.9757, 0.6888], ["Zr", 0.902, 0.7214, 0.7483], ["Zr", 0.8667, 0.493, 0.9354], ["O", 0.1767, 0.8758, 0.9596], ["Nd", 0.6894, 0.189, 0.6828], ["O", 0.0359, 0.4548, 0.7987], ["Zr", 0.8036, 0.9182, 0.88], ["Zr", 0.4774, 0.6538, 0.9317], ["O", 0.2761, 0.3859, 0.8428], ["O", 0.6568, 0.0579, 0.7813], ["O", 0.6688, 0.7466, 0.714], ["O", 0.666, 0.8237, 0.6562], ["O", 0.9749, 0.7997, 0.7057], ["O", 0.0387, 0.6762, 0.7644]]}, "definitions": "The barrier for holes is the channel's valence edge less the insulator's, and that for electrons is the insulator's conduction edge less the channel's. By our own rule, the glass's valence edge passes over one filled level for every 20 anions, which in oxides usually puts it 0.2 to 0.7 eV under the highest, and with nitrogen can put it further. Its conduction edge passes over up to as many empty levels that are spread over fewer than ten atoms.", "run_times": ["r²SCAN and HSE06 on the channel's crystal in our DFT code (4 atoms): 11 s on 16 vCPUs (Intel Xeon).", "melt, quench and vibrations of the glass with PET-MAD, 6 runs (98 atoms): 2,039 to 2,282 s each on 4 vCPUs (AMD EPYC).", "r²SCAN relaxation of the glass in our DFT code, 6 runs (98 atoms): 210 to 508 s each on 16 vCPUs (AMD EPYC, Intel Xeon).", "levels of the glass in our DFT code, once with HSE06 and twice with dielectric-dependent PBE0, 6 runs (98 atoms): 217 to 545 s each on 16 vCPUs (AMD EPYC, Intel Xeon).", "melt and quench of the insulator on the channel with PET-MAD, 10 runs (275 atoms): 1,244 to 3,643 s each on 16 vCPUs (AMD EPYC).", "r²SCAN relaxation of the stack in our DFT code, 10 runs (365 atoms): 394 to 946 s each on 16 vCPUs (AMD EPYC, Intel Xeon)."]}